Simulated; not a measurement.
{"formula": "Ca3MgGa", "space_group": "Pm-3m", "property": "Bader charges", "method": {"name": "r²SCAN, with Bader's analysis of the density", "program": "our DFT code", "known_error": "In our tests on over 100 crystals, our DFT code's and VASP's mean charges of an element differed by 0.01 e in the median, and by about 0.3 e at most, in perchlorates, where our DFT code's match a calculation with all the electrons."}, "notes": ["Sites are numbered by element in the order of the structure's list, and are given only where an element's atoms differ by 0.05 e or more.", "A Bader charge is not an oxidation state: in a salt it's usually smaller, and in an alloy it also counts how the atoms share the space.", "Our own script averages the atoms' charges, and gives any maximum of the density on a bond between two like atoms of a non-metal or metalloid to those atoms.", "Electrons between the atoms, as in an electride, count as an atom's unless the density has a maximum there."], "values": {"mean_charges_e": {"Ca": 1.19, "Mg": -1.24, "Ga": -2.34}, "charges_of_unlike_sites_e": {"Ca1": 1.01, "Ca2": 1.22}, "mean_basin_volumes_Å3": {"Ca": 18.2, "Mg": 44.6, "Ga": 51.2}}, "structure": {"cell": {"a": 7.673}, "sites": [["Ca", "1a", 0, 0, 0], ["Ca", "8g", 0.2708, 0.2708, 0.2708], ["Mg", "3d", 0.5, 0, 0], ["Ga", "3c", 0, 0.5, 0.5]], "relaxed_in": "r²SCAN", "starting_structure": "a calculated one from the Alexandria database"}, "ground_state": {"method": "r²SCAN", "program": "our DFT code", "energy_above_hull_meV_per_atom": 84, "magnetic_order": "none"}, "run_times": {"this_property": ["Our DFT code, r²SCAN single point with Bader charges (15 atoms, 256 k-points): 66 s on 4 vCPUs (Intel Xeon)."]}}